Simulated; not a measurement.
{"material": "amorphous SiO₂/largely crystalline HfO₂ with an oxide layer of 50% Dy and 50% Lu", "family": "dipole layers between amorphous silica and largely crystalline hafnia", "design": {"dopant": "Lu", "codopant": "Dy", "share": 50}, "added_cations_1e14_per_cm2": {"Dy": 3.63, "Lu": 3.63}, "method": "Learned potentials made this structure. NEP89 quenched the two films, and PET-MAD relaxed them, and then, with every mass set to 25 u, melted the middle of the stack at 5000 K, held it at 3200 K for 4.5 ps, cooled it to 1400 K in 9 ps and then to 100 K, and relaxed it. r²SCAN in our DFT code at 500 eV (PAW, Γ point, dipole correction) then relaxed it for up to 12 steps, towards 0.12 eV/Å. Atoms tagged 0 stayed where the potentials put them, and those tagged 2 moved as one body. The undoped stacks' and crystalline oxides' values were calculated beforehand in our DFT code, with the same PAW files. A threshold shift is the vacuum step of a blank, which is the same stack with a layer of HfO₂, less this stack's. The learned potential is poor for open 4f shells, so it melted Y in place of Dy, and only the DFT relaxation tells the two apart. There Dy is trivalent, with its 4f electrons held in the core, so their levels are left out of the gap.", "check_against_measurements": "This method missed its check: for six elements, differences between mean shifts were 0.32 V off, where 0.25 was allowed and predicting no change gives 0.44. That supports a large change's direction, and not its size. The other quantities are unchecked. Measured with Dy alone, in other stacks: about −0.25 V from a 1 nm cap, of which an unknown share reached the interface (Van Elshocht et al., Journal of Vacuum Science and Technology B 27, 209, 2009). No measured shift was compared for Lu.", "limits": "There is no silicon channel, gate metal or fixed charge, and the layer was put at the interface by hand. The potentials have no explicit long-range electrostatics. PET-MAD's energies favour large dipoles more than r²SCAN's do, so it probably exaggerates differences between layers. The slab's free faces can set its gap. The melt's height is fixed by an assumed volume for each oxide, which the added thickness mostly repeats.", "note": "This is one small glass. Its step scatters from glass to glass by 0.6 to 1.2 V, depending on the layer, so only the mean of many is a prediction. A state's shares are as our DFT code divides it among the atoms, and another division would give other shares.", "caution": "Some of these results are doubtful; see the notes after them.", "zero_of_the_shifts": "The blank only adds HfO₂ to HfO₂, which should shift nothing, yet its vacuum step lies 0.26 ± 0.05 V from that of the stack with no layer, for an unknown cause. So the zero of these shifts is unsure by about that much, and those from the blank were mostly more negative than the measured ones.", "threshold_shift_of_all_cells_V": {"mean": -0.386, "standard_error": 0.072, "cells": 128, "mean_from_the_stack_with_no_layer": -0.121}, "r2SCAN": {"vacuum_step_hafnia_less_silica_eV": -1.172, "slab_gap_eV": 4.141, "highest_filled_state_shares": {"O": 0.93, "Si": 0.0, "Hf": 0.04, "Dy": 0.01, "Lu": 0.03}, "lowest_empty_state_shares": {"O": 0.39, "Si": 0.0, "Hf": 0.6, "Dy": 0.0, "Lu": 0.0}, "threshold_shift_V": 0.204, "largest_force_left_eV_per_angstrom": 0.068, "dopants": {"Dy": {"effective_coordination_number": 5.21, "oxygen_bond_angstrom": 2.263, "share_of_its_oxygens_on_Si": 0.21, "share_of_its_oxygens_on_Hf": 0.84}, "Lu": {"effective_coordination_number": 4.56, "oxygen_bond_angstrom": 2.154, "share_of_its_oxygens_on_Si": 0.35, "share_of_its_oxygens_on_Hf": 0.53}}, "Si_O_Si_bridges": 42, "oxygens_on_one_Si": 12, "O_O_bonds": 0}, "structure_from_the_learned_potentials": {"cell_angstrom": [10.5, 10.5, 29.0], "elements": "O O O Si O O Si O O Si Si Si O O Si Si O Si O Si O Si Si Si O O Si O Si O O O Si Si O O Si O O Si O O Si O O O O O O O O O O Si O Si Si O O Si O O O O O O O O Si O O O O Hf Hf O O O O O O O O Hf Hf O O Hf O O O Hf O O O O Hf Hf O O O O Hf O Hf O O O Hf O Hf Hf O O O O O Hf Hf Hf O O O Hf Hf O O Hf O Hf O O O Hf O Hf O O O O Hf O Hf O O O O O O O Dy O O O Lu Dy O Lu Lu Dy O Lu Dy O", "tags": "01101111001111000100001000001101110101111011110100001100111001111000101021211221222121121211111111222211122221221211122112212211122222112112221111111111111111111111", "positions_angstrom": [[9.99, 1.163, 5.253], [4.672, 1.006, 9.399], [7.109, 2.402, 16.552], [6.334, 0.602, 7.043], [9.992, 8.382, 9.25], [6.439, 7.184, 12.563], [9.436, 3.32, 10.93], [0.903, 8.534, 11.375], [8.33, 4.993, 7.745], [7.31, 4.896, 9.009], [0.584, 1.651, 9.019], [4.559, 8.552, 9.8], [6.626, 1.333, 11.003], [1.929, 3.02, 15.83], [10.016, 8.405, 7.633], [2.273, 7.023, 6.863], [2.165, 5.665, 5.965], [9.017, 0.558, 12.614], [5.89, 4.426, 8.329], [10.462, 2.546, 6.042], [2.137, 4.033, 8.034], [7.879, 7.685, 5.819], [5.829, 6.404, 11.282], [8.198, 4.75, 6.128], [9.816, 9.944, 7.132], [5.176, 10.099, 6.491], [4.969, 8.501, 6.713], [7.59, 0.715, 6.024], [3.478, 4.622, 11.864], [9.933, 4.417, 11.992], [8.616, 7.689, 7.257], [2.739, 0.994, 11.301], [3.159, 2.749, 16.826], [10.37, 9.36, 10.501], [2.608, 6.528, 8.388], [8.147, 3.836, 10.017], [9.007, 10.452, 5.808], [9.816, 9.189, 19.128], [3.128, 4.626, 10.3], [6.112, 0.362, 9.811], [9.542, 6.803, 13.074], [3.49, 7.952, 6.268], [6.31, 1.345, 12.627], [9.083, 1.977, 11.866], [0.071, 0.306, 9.788], [4.776, 0.898, 12.928], [8.546, 9.016, 5.056], [0.719, 5.61, 9.862], [6.987, 0.029, 8.408], [0.841, 7.789, 6.912], [8.214, 6.169, 5.286], [1.482, 3.083, 5.681], [5.786, 9.416, 10.472], [3.268, 1.551, 12.725], [6.249, 7.796, 5.975], [5.566, 3.624, 6.93], [2.079, 5.189, 9.175], [6.547, 2.732, 13.414], [2.159, 1.29, 8.789], [2.477, 4.132, 6.449], [10.492, 2.224, 7.625], [5.052, 5.14, 12.009], [4.524, 7.234, 10.721], [3.194, 9.427, 9.766], [6.863, 6.073, 10.068], [5.664, 2.043, 7.243], [4.088, 3.887, 6.302], [4.992, 8.235, 8.302], [3.167, 0.565, 9.814], [6.736, 4.058, 5.882], [0.201, 2.839, 10.041], [9.41, 3.754, 5.698], [3.582, 0.447, 21.93], [4.4, 8.175, 17.007], [2.169, 5.704, 22.415], [10.163, 1.477, 19.382], [1.99, 2.455, 20.243], [8.79, 2.205, 23.895], [8.792, 9.201, 23.896], [2.22, 5.44, 20.214], [1.054, 0.454, 22.13], [6.305, 3.955, 22.13], [0.732, 9.205, 23.942], [5.789, 1.234, 17.59], [10.086, 0.453, 23.522], [10.279, 5.433, 15.744], [2.237, 1.17, 13.88], [2.17, 9.204, 22.416], [6.01, 7.455, 18.039], [8.791, 5.705, 23.897], [1.884, 9.418, 20.044], [6.824, 4.048, 19.468], [2.581, 5.722, 12.683], [7.456, 0.256, 13.171], [3.55, 7.542, 18.812], [7.466, 2.138, 20.319], [7.212, 6.675, 16.534], [6.103, 3.532, 15.191], [8.833, 7.448, 21.938], [3.54, 9.202, 23.888], [8.834, 0.449, 21.939], [0.732, 2.205, 23.943], [8.743, 7.49, 19.779], [10.365, 6.264, 20.026], [8.474, 0.421, 19.763], [6.306, 0.456, 22.13], [3.581, 3.951, 21.932], [1.053, 3.954, 22.127], [4.834, 7.454, 23.517], [7.472, 9.058, 20.347], [7.422, 9.205, 22.423], [2.168, 2.205, 22.415], [8.393, 8.07, 15.449], [5.98, 2.204, 23.944], [8.696, 7.071, 17.841], [5.025, 5.075, 19.92], [0.637, 0.256, 16.884], [4.833, 0.453, 23.516], [10.086, 3.953, 23.521], [0.142, 4.211, 19.924], [5.702, 7.6, 15.498], [1.055, 7.453, 22.129], [6.307, 7.455, 22.132], [3.548, 3.752, 19.653], [4.834, 3.954, 23.516], [5.98, 5.703, 23.944], [3.08, 7.215, 15.746], [0.682, 1.436, 15.146], [9.801, 2.833, 15.096], [7.42, 2.205, 22.422], [3.539, 2.202, 23.886], [3.54, 5.705, 23.887], [0.733, 5.703, 23.942], [10.086, 7.453, 23.521], [1.069, 7.389, 17.673], [1.648, 7.44, 19.52], [3.583, 7.45, 21.931], [5.226, 2.64, 19.016], [7.43, 0.279, 18.131], [8.831, 3.952, 21.939], [7.421, 5.705, 22.424], [5.98, 9.206, 23.943], [1.363, 0.643, 18.952], [4.584, 2.329, 16.147], [0.63, 4.201, 18.076], [3.43, 3.166, 12.546], [8.844, 3.985, 19.18], [9.991, 0.3, 13.866], [2.842, 1.597, 17.936], [9.121, 9.719, 11.611], [4.386, 6.584, 14.074], [7.541, 5.034, 15.134], [7.347, 5.976, 20.301], [3.312, 4.166, 17.676], [5.299, 7.114, 20.026], [9.084, 3.887, 16.978], [4.64, 4.809, 15.034], [8.13, 8.248, 13.36], [0.693, 6.471, 11.736], [9.951, 8.681, 16.931], [6.958, 4.837, 17.615], [9.344, 4.828, 13.989], [1.73, 5.478, 16.535], [4.733, 10.084, 17.135]]}, "structure_after_r2SCAN": {"cell_angstrom": [10.5, 10.5, 29.0], "elements": "O O O Si O O Si O O Si Si Si O O Si Si O Si O Si O Si Si Si O O Si O Si O O O Si Si O O Si O O Si O O Si O O O O O O O O O O Si O Si Si O O Si O O O O O O O O Si O O O O Hf Hf O O O O O O O O Hf Hf O O Hf O O O Hf O O O O Hf Hf O O O O Hf O Hf O O O Hf O Hf Hf O O O O O Hf Hf Hf O O O Hf Hf O O Hf O Hf O O O Hf O Hf O O O O Hf O Hf O O O O O O O Dy O O O Lu Dy O Lu Lu Dy O Lu Dy O", "tags": "01101111001111000100001000001101110101111011110100001100111001111000101021211221222121121211111111222211122221221211122112212211122222112112221111111111111111111111", "positions_angstrom": [[9.99, 1.163, 5.253], [4.687, 1.038, 9.38], [7.041, 2.847, 16.323], [6.334, 0.602, 7.043], [9.974, 8.43, 9.257], [6.341, 7.244, 12.436], [9.503, 3.396, 10.86], [0.951, 8.666, 11.338], [8.33, 4.993, 7.745], [7.31, 4.896, 9.009], [0.631, 1.696, 8.997], [4.534, 8.598, 9.778], [6.661, 1.399, 10.924], [1.89, 3.395, 15.495], [10.016, 8.405, 7.633], [2.273, 7.023, 6.863], [2.165, 5.665, 5.965], [9.034, 0.689, 12.567], [5.89, 4.426, 8.329], [10.462, 2.546, 6.042], [2.137, 4.033, 8.034], [7.879, 7.685, 5.819], [5.763, 6.414, 11.184], [8.198, 4.75, 6.128], [9.816, 9.944, 7.132], [5.176, 10.099, 6.491], [4.969, 8.501, 6.713], [7.59, 0.715, 6.024], [3.407, 4.689, 11.854], [10.051, 4.498, 11.879], [8.616, 7.689, 7.257], [2.756, 1.077, 11.268], [3.108, 3.137, 16.507], [10.379, 9.443, 10.474], [2.608, 6.528, 8.388], [8.169, 3.879, 10.013], [9.007, 10.452, 5.808], [9.75, 9.564, 18.784], [2.985, 4.631, 10.312], [6.116, 0.388, 9.794], [9.4, 6.95, 12.733], [3.49, 7.952, 6.268], [6.331, 1.506, 12.54], [9.111, 2.083, 11.789], [0.086, 0.368, 9.748], [4.812, 1.022, 12.863], [8.546, 9.016, 5.056], [0.617, 5.685, 9.705], [6.987, 0.029, 8.408], [0.841, 7.789, 6.912], [8.214, 6.169, 5.286], [1.482, 3.083, 5.681], [5.759, 9.454, 10.476], [3.283, 1.635, 12.696], [6.249, 7.796, 5.975], [5.566, 3.624, 6.93], [2.013, 5.204, 9.141], [6.55, 2.943, 13.223], [2.19, 1.326, 8.741], [2.477, 4.132, 6.449], [10.492, 2.224, 7.625], [4.999, 5.153, 11.884], [4.45, 7.266, 10.671], [3.185, 9.484, 9.73], [6.839, 6.105, 10.011], [5.664, 2.043, 7.243], [4.088, 3.887, 6.302], [4.992, 8.235, 8.302], [3.182, 0.619, 9.79], [6.736, 4.058, 5.882], [0.278, 2.902, 10.0], [9.41, 3.754, 5.698], [3.543, 0.879, 21.577], [4.364, 8.606, 16.666], [2.131, 6.136, 22.062], [10.106, 1.89, 19.04], [1.939, 2.883, 19.905], [8.752, 2.637, 23.541], [8.753, 9.633, 23.542], [2.175, 5.88, 19.868], [1.016, 0.886, 21.776], [6.267, 4.388, 21.777], [0.694, 9.637, 23.588], [5.733, 1.649, 17.317], [10.047, 0.886, 23.168], [10.263, 5.77, 15.396], [2.279, 1.223, 13.857], [2.132, 9.636, 22.062], [5.968, 7.895, 17.71], [8.752, 6.138, 23.544], [1.827, 9.821, 19.743], [6.771, 4.47, 19.158], [2.522, 5.841, 12.609], [7.47, 0.43, 13.117], [3.493, 7.98, 18.463], [7.409, 2.531, 19.963], [7.131, 7.051, 16.236], [6.028, 3.9, 14.92], [8.795, 7.88, 21.584], [3.502, 9.634, 23.535], [8.795, 0.881, 21.585], [0.693, 2.637, 23.589], [8.695, 7.892, 19.426], [10.314, 6.679, 19.7], [8.425, 0.82, 19.406], [6.268, 0.888, 21.776], [3.542, 4.383, 21.578], [1.014, 4.386, 21.774], [4.795, 7.886, 23.163], [7.407, 9.468, 20.002], [7.383, 9.637, 22.069], [2.13, 2.637, 22.061], [8.36, 8.364, 15.144], [5.941, 2.636, 23.59], [8.662, 7.421, 17.504], [4.968, 5.537, 19.576], [0.604, 0.612, 16.69], [4.794, 0.885, 23.162], [10.047, 4.385, 23.168], [0.093, 4.632, 19.601], [5.653, 7.999, 15.162], [1.017, 7.885, 21.775], [6.268, 7.888, 21.778], [3.51, 4.21, 19.319], [4.795, 4.386, 23.162], [5.942, 6.136, 23.59], [3.02, 7.639, 15.443], [0.668, 1.738, 14.994], [9.734, 3.094, 14.92], [7.382, 2.637, 22.068], [3.5, 2.634, 23.532], [3.502, 6.137, 23.533], [0.695, 6.135, 23.588], [10.047, 7.885, 23.167], [1.005, 7.752, 17.338], [1.598, 7.852, 19.175], [3.544, 7.882, 21.577], [5.156, 3.066, 18.73], [7.374, 0.67, 17.79], [8.792, 4.384, 21.585], [7.382, 6.137, 22.07], [5.942, 9.638, 23.589], [1.335, 1.078, 18.695], [4.533, 2.701, 15.841], [0.585, 4.621, 17.758], [3.383, 3.255, 12.575], [8.792, 4.405, 18.88], [10.024, 0.483, 13.801], [2.789, 1.992, 17.616], [9.121, 9.839, 11.564], [4.278, 6.971, 13.793], [7.489, 5.362, 14.881], [7.294, 6.401, 19.965], [3.259, 4.561, 17.336], [5.258, 7.588, 19.688], [9.038, 4.302, 16.706], [4.598, 5.222, 14.808], [8.007, 8.398, 13.1], [0.651, 6.575, 11.581], [9.912, 9.048, 16.586], [6.885, 5.257, 17.334], [9.266, 5.032, 13.757], [1.707, 5.872, 16.197], [4.687, 10.508, 16.823]]}, "notes_on_the_results": {"known_limit": "Where our DFT code holds a lanthanide's 4f shell in the core, it uses pslibrary's PAW files with an added f projector. That projector was set by agreement with VASP, so a repeat in VASP isn't wholly independent. "}, "run_times": ["melt and quench of 2 cells with the learned potential PET-MAD, 64 runs (164 atoms): 3,044 to 5,144 s each on 4 vCPUs (AMD EPYC).", "r²SCAN relaxation in our DFT code, 128 runs (164 atoms): 127 to 1,263 s each on 16 vCPUs (AMD EPYC, Intel Xeon).", "HSE06 single point in our DFT code, 4 runs (164 atoms): 567 to 900 s each on 16 vCPUs (AMD EPYC)."]}